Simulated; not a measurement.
{"formula": "Sc2Fe3Co", "space_group": "R-3m", "property": "magnetic ground state among collinear orders", "method": {"name": "r²SCAN", "program": "dft", "known_error": "On metals of V to Ni other than oxides and halides in our tests, it told rightly whether a magnet has a net moment or is an antiferromagnet in 82 of 96, made strong magnets' net moments 14% too large on average, and gave moments to 13 of 22 that have no magnetic order. Its competing phases and elements may have used one too. Put on one zero, their energies agreed within 0.13 meV per atom in nine of ten, but about one magnetic run in fifty ended in another state."}, "notes": ["The moments are spins alone, and a site's is that within a sphere whose radius is about 0.4 of its atom's shortest bond.", "Moments that are too large can reverse the polarisation's sign, as they do in iron.", "In our tests r²SCAN made most magnetic metals' net moments too large, a few by over half. A weak moment can be several times too large, and even a large one may not be real."], "caution": "Some of these results are doubtful; see the notes after them.", "values": {"magnetic_order": "ferrimagnetic", "kind_of_order_is_decided_in_this_method": true, "net_moment_μB_per_formula_unit": 6.79, "magnetisation_T": 0.91, "site_moments_μB": {"Sc": -0.64, "Fe": 2.62, "Co": 1.69}, "spin_polarisation_at_fermi_level_percent": -19, "list_of_orders": [{"order": "parallel spins on Fe and Co with Sc opposed", "energy_meV_per_magnetic_atom": 0}, {"order": "spins opposed in 1/6 of the Co–Fe pairs at 2.47 Å, 1/3 of the Fe–Fe pairs at 2.50 Å and 1/3 at 4.27 Å", "energy_meV_per_magnetic_atom": 208}, {"order": "spins opposed in half of the Co–Fe pairs at 2.47 Å, none of the Fe–Fe pairs at 2.50 Å and all at 4.27 Å (1.1 μB on Co)", "energy_meV_per_magnetic_atom": 241}]}, "structure": {"cell": {"a": 4.996, "c": 12.058}, "sites": [["Sc", "6c", 0, 0, 0.3748], ["Fe", "9d", 0.5, 0, 0.5], ["Co", "3a", 0, 0, 0]], "relaxed_in": "r²SCAN", "starting_structure": "a calculated one from the Alexandria database"}, "ground_state": {"method": "r²SCAN", "program": "dft", "energy_above_hull_meV_per_atom": 0}, "notes_on_the_results": {"notes": ["By their coarse meshes of k-points, the list's energies can be several meV off.", "The polarisation is averaged over about 0.1 eV, and is negative since it favours the minority spin.", "This is the lowest state found from 12 collinear starts. The list's distances and energies, per Fe or Co atom, are from rougher runs with fewer k-points, on the structure relaxed from parallel spins. With the two compared states relaxed and with the full k-points, the best other state whose large spins aren't parallel lies 202 meV per Fe or Co atom higher. The list leaves out further states, from +271 up."]}}